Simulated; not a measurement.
{"formula": "AgF", "space_group": "Fm-3m", "property": "relaxed structure and ground state", "method": {"name": "PBEsol", "program": "dft", "in_general": "The crystal is relaxed with density functional theory in a plane-wave PAW code, using PBEsol, a GGA functional, with spin. DFT starts from a learned potential's guess (PET-MAD or PET-OMat) where that lies near the starting structure, and from the starting structure too where the guess goes far. A few collinear magnetic orders are tried wherever a moment survives, and the relaxation keeps the starting symmetry unless such an order lowers it. All this is at 0 K, for perfectly ordered crystals, without zero-point energy, spin–orbit coupling, a Hubbard U or long-range dispersion forces."}, "values": {"volume_Å3_per_atom": 14.61, "density_g_per_cm3": 7.21, "formation_energy_eV_per_atom": -0.833, "band_gap_eV": 0.0, "magnetic_order": "none"}, "structure": {"cell": {"a": 4.889}, "sites": [["Ag", "4a", 0, 0, 0], ["F", "4b", 0.5, 0.5, 0.5]], "relaxed_in": "PBEsol", "starting_structure": "a measured one from the Crystallography Open Database", "before_relaxation": {"space_group": "Fm-3m", "cell": {"a": 4.92}, "sites": [["Ag", "4a", 0, 0, 0], ["F", "4b", 0.5, 0.5, 0.5]]}}, "measured": ["Measured at an unlisted temperature: a = 4.920 Å (Wyckoff, Crystal Structures, volume 1, 1963; COD 9008598). The relaxed volume is 1.9% smaller."], "notes_on_the_results": {"notes": ["Relaxed AgF: space group Fm-3m, 2 atoms in the primitive cell, 14.61 Å³ per atom, 7.21 g/cm³", "Neighbours: Ag has 6 F at 2.44 Å [AgF₆ octahedron]. F has 6 Ag at 2.44 Å. The shortest Ag–Ag distance is 3.46 Å.", "Formation energy: −0.833 eV per atom, from fcc Ag (space group Fm-3m) and F₂ molecules.", "Magnetism: no moments. No lower state came from starting with parallel or opposed spins.", "Band gap (PBEsol): none, so it is a metal. The density of states at the Fermi level, averaged over about 0.1 eV, is 0.30 per eV per atom."]}, "run_times": {"this_calculation": ["PBEsol single point, 7 runs: from 1 s (2 atoms, 9×9×9 k-mesh, light settings) to 16 s (4 atoms, 432 k-points, spin-polarised, light settings) on 4 vCPUs (Intel Xeon), summing to 35 s.", "PBEsol relaxation, 2 runs (2 atoms): 4 s (14×14×14 k-mesh, 5 steps) and 20 s (19×19×19 k-mesh, 3 steps) on 4 vCPUs (Intel Xeon).", "PBEsol single point with band energies (2 atoms, 11×11×11 k-mesh, bands at 232 k-points): 2 s on 4 vCPUs (Intel Xeon).", "Together these used 4.1 vCPU-minutes."]}}